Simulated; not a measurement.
{"molecule": "SnF3(OH)", "what": "The cross section and rate for the ionisation of trifluoro(hydroxo)tin by electrons, with its polarisability, in the gas", "formula": "HF3OSn", "ligands": {"OH": "hydroxo"}, "about": "Each species is calculated as one molecule in vacuum, in its lowest form found. Molecules are chosen to fill series, and some have never been made.", "series": ["The ions of MF3(OH), in the gas", "The ions of Sn(OH)X3, in the gas", "The ions of SnF3X, in the gas", "The ions of SnFₙ(OH), in the gas", "The ions of SnF₄₋ₙ(OH)ₙ, in the gas"], "method": {"structure": "The lowest form found of the neutral, a singlet, from starts that the learned potential OrbMol-v2 proposed. It was relaxed in ωB97X-D3(BJ), in PySCF.", "cross_section": "The binary-encounter-Bethe (BEB) model of Kim and Rudd (Phys. Rev. A 50, 3954), a formula with no fitted constant, on the binding and kinetic energies of Hartree–Fock orbitals from PySCF 2.15.1. Those are in def2-TZVP. The level with the largest share (99%) of the orbital that ωB97X-D3(BJ)'s ion lacks is moved to ωB97M-V's vertical ionisation energy, as is any that lies above that, and the others keep Hartree–Fock's energies, which are often too deep. The rates depend strongly on those levels, so they're rougher than the peak. It's the total over all the ions that a collision gives, but leaves out excitation followed by autoionisation. Orbitals of like energies are listed together. Atoms beyond Ne have that basis uncontracted, and SBKJC core potentials, after Huo and Kim (Chem. Phys. Lett. 319, 576). Ionisation from those cores is left out.", "on_G₀W₀'s_levels": "The same sum, on ωB97X-D3(BJ)'s orbitals in that basis, with their binding energies from PySCF's G₀W₀ (density-fitted, by analytic continuation), and with no level moved. Each estimates a band of the photoelectron spectrum, without spin–orbit coupling, though beyond about 20 eV a real band often breaks up into satellites. Levels that DFT puts deeper than 40 eV only keep DFT's energies, and are marked so. A level's make-up is Löwdin's, in the free atoms' orbitals.", "dipole_and_polarisability": "ωB97M-V without its VV10 term, in PySCF, with all electrons in x2c-TZVPPall and diffuse functions. The polarisability is the electronic part alone, from the dipole in small static fields."}, "checks_against_measurements": ["On 13 measured peak cross sections of main-group molecules (etchants, CO2 and halides of Si, Ga, Ge and Sn), BEB on Hartree–Fock's levels is off by a mean of 1.54 Å² (20.6%), and it misses the limits that were set beforehand (20% in values, 50% in their differences, and 85% of those with the right sign). Its mean signed error is -9.8%, and its largest is 3.71 Å². Its differences between related molecules are 38% off, and 10 of the 11 that are clearly not zero have the right sign. On those 13, BEB on G₀W₀'s levels is off by 22.7%, and misses the limits too. On 7 more (alcohols, oxides of nitrogen and C2H2), which are too few to judge, the two are off by 12.5% and 20.6%, or 16.1% and 19.5% with a rough value for SiMe4.", "The rates, and the cross sections away from the peak, aren't checked.", "On 240 measured photoelectron bands up to 20 eV, of 50 small closed-shell molecules with no metal (matched in order), G₀W₀ is off by a mean of 0.24 eV (1.6%) and at most 1.0 eV, which passes the limit of 3% that was set beforehand. On 58 measured first bands of closed shells, many with heavy atoms, G₀W₀ is off by a mean of 0.15 eV (1.3%) and at most 0.5 eV, which passes the limit of 3% that was set beforehand. Radicals' aren't checked.", "On 16 measured polarisabilities (of hydrides, halides, three metallocenes and OsO4), ωB97M-V is off by a mean of 0.31 Å³ (3.6%), which passes the limit of 6% that was set beforehand, as do its trends. It had no case like this one, so this counts as unchecked."], "vertical_ionisation_energy_eV": {"ωB97M-V": 13.16, "PBE0-D3(BJ)": 13.01, "r²SCAN-D4": 12.77, "B2GP-PLYP-D3(BJ)": 13.21, "CCSD(T)": 13.27}, "Hartree–Fock_orbitals_[binding_eV,kinetic_eV,electrons]": [[15.2, 60.4, 2, "moved to the ionisation energy"], [15.6, 61.9, 2], [17.6, 83.3, 10], [18.0, 76.8, 2], [18.6, 74.4, 4], [19.4, 59.2, 2], [21.2, 55.8, 2], [37.1, 72.1, 2], [42.6, 104.1, 6], [560.9, 794.5, 2], [715.6, 1013.5, 6]], "BEB_cross_section_Å²": {"15 eV": 0.0856, "20 eV": 0.774, "30 eV": 3.04, "50 eV": 5.5, "70 eV": 6.56, "100 eV": 7.04, "200 eV": 6.43, "500 eV": 4.22, "1000 eV": 2.68}, "its_peak": {"eV": 111, "Å²": 7.07}, "BEB_rate_coefficient_for_Maxwellian_electrons_m³_per_s": {"kT = 2 eV": {"value": 1.7e-17, "with_the_methods'_highest_and_lowest_ionisation_energies": [1.6e-17, 2e-17]}, "kT = 3 eV": {"value": 2.8e-16, "with_the_methods'_highest_and_lowest_ionisation_energies": [2.8e-16, 3.1e-16]}, "kT = 5 eV": {"value": 3.4e-15, "with_the_methods'_highest_and_lowest_ionisation_energies": [3.3e-15, 3.5e-15]}, "kT = 10 eV": {"value": 2.8e-14, "with_the_methods'_highest_and_lowest_ionisation_energies": [2.8e-14, 2.9e-14]}}, "on_G₀W₀'s_levels": {"G₀W₀_levels_[binding_eV,kinetic_eV,electrons,make-up]": [[13.5, 61.8, 2, "93% O 2p"], [14.2, 67.7, 2, "70% O 2p, 25% F 2p"], [15.5, 84.6, 10, "99% F 2p"], [16.0, 75.1, 2, "78% F 2p"], [16.7, 74.5, 4, "86% F 2p"], [17.9, 61.0, 2, "41% O 2p, 36% F 2p"], [19.6, 52.1, 2, "37% F 2p, 30% O 2p"], [32.1, 72.7, 2, "74% O 2s"], [36.7, 104.5, 6, "91% F 2s"], [524.3, 793.9, 2, "100% O 1s", "DFT's"], [673.8, 1012.9, 6, "100% F 1s", "DFT's"]], "BEB_cross_section_Å²": {"15 eV": 0.0931, "20 eV": 1.38, "30 eV": 3.99, "50 eV": 6.73, "70 eV": 7.83, "100 eV": 8.27, "200 eV": 7.41, "500 eV": 4.81, "1000 eV": 3.03}, "its_peak": {"eV": 105, "Å²": 8.27}, "BEB_rate_coefficient_for_Maxwellian_electrons_m³_per_s": {"kT = 2 eV": 2.8e-17, "kT = 3 eV": 4.5e-16, "kT = 5 eV": 4.9e-15, "kT = 10 eV": 3.8e-14}, "agreement": "Its first level, at 13.51 eV, is 3% above ωB97M-V's vertical ionisation energy. Its peak is 17% above that on Hartree–Fock's levels, and its rate at kT = 3 eV is 60% above theirs."}, "in_ωB97M-V": {"dipole_moment_D": 2.26, "mean_polarisability_Å³": 5.66}, "atoms_in_ωB97X-D3(BJ)_Å": "Sn 0.000 0.000 0.000; F -0.477 -1.597 -0.879; F -1.549 1.069 0.192; F 0.587 -0.505 1.718; O 1.349 0.965 -0.962; H 1.068 1.848 -1.224", "run_times": ["ωB97X-D3(BJ) relaxations of a neutral species, with its vibrations, and its single points in four functionals and with spin–orbit coupling, and its ions at that structure, its Hartree–Fock orbitals and its dipole in small fields, in PySCF (6 atoms): 386 s on 4 vCPUs (AMD EPYC).", "ωB97X-D3(BJ) single points of a neutral and its cation, with the neutral's Hartree–Fock orbitals and G0W0 levels, in PySCF (6 atoms): 29 s on 4 vCPUs (Intel Xeon)."]}